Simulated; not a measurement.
{"formula": "SiC", "space_group": "P6_3mc", "property": "point defect", "of": {"defect": "interstitial F"}, "method": {"name": "DD-RSH-CAM supercell at one k-point, with the atoms relaxed from where r²SCAN left them after a search in PBEsol, and corrected for its size, with r²SCAN's changes of energy in a larger supercell of 184 atoms", "program": "VASP 6.6.1, with our DFT code for the band gap and the permittivities, and pydefect 0.10.1 for the correction", "known_error": "This sort of defect wasn't checked systematically, but donors' levels deeper than 0.1 eV were 0.4 eV from measured ones on average, and anion vacancies' 0.2 eV; those tests had no larger supercell and no relaxation in the hybrid. This method failed a later check on impurities of many sorts, though it would have passed without the cases in Ge. It missed 6 of 24 measured levels, and we allowed at most a fifth. With each missed one put at a band edge, it was off by 19% of the gap on average, and a guess of mid-gap by 28%. That leaves out 82 more, which it hadn't settled or hadn't been run for. Of the 17 in hosts other than Ge it missed 3, and was off by 14%, against that guess's 25%."}, "notes": ["Charges from +1 to −1 were calculated, in a supercell of 96 atoms whose images lie 10.1 Å apart. There, at one mean-value k-point, away from Γ, VASP relaxed 17 defect structures with PBEsol, and then, with r²SCAN, the best at each charge that the defect held. A relaxation stops, often at its first step in the second functional, once it is predicted to gain under 4 meV more in the first or 8 meV in the second, and that gain is counted. One that runs out of steps may have up to 50 meV left. The size correction (after Kumagai and Oba) uses a static permittivity of 9.8 to 10.4 by axis.", "Only its likeliest places were calculated, so a lower one may have been missed. Only the nearest neighbours are listed, so longer bonds may be left out.", "The remaining notes are on the crystal's structure and ground state.", "A crystal with this formula and space group has been made, but this one began from another, predicted structure, and needn't have the same arrangement of atoms.", "The gap in r²SCAN is typically 20 to 30% too narrow, by our tests."], "structure": {"cell": {"a": 3.078, "c": 10.076}, "sites": [["Si", "2a", 0, 0, 0], ["Si", "2b", "1/3", "2/3", 0.2501], ["C", "2a", 0, 0, 0.1874], ["C", "2b", "1/3", "2/3", 0.4381]], "relaxed_in": "r²SCAN", "starting_structure": "a calculated one from the Alexandria database"}, "values": {"host_band_gap_eV": 3.36, "stable_charges": [1, -1], "transition_levels": [{"charges": "+1/-1", "above_valence_band_eV": 1.12, "below_conduction_band_eV": 2.24}]}, "ground_state": {"method": "r²SCAN", "program": "our DFT code", "energy_above_hull_meV_per_atom": 0, "magnetic_order": "none"}, "notes_on_the_results": {"notes": ["VASP then relaxed the perfect cell and three of the defect's structures in DD-RSH-CAM, on the same lattice. The perfect cell's atoms hardly moved. The valence-band top is the perfect cell's highest level, moved by r²SCAN's step from its k-point to the true top, and the gap of 3.4 eV is DD-RSH-CAM's by our DFT code. DD-RSH-CAM's share of exact exchange falls from 100% at short range to 15% at long range, which is the inverse of the crystal's electronic permittivity, and is half way between at 0.3 Å.", "With r²SCAN, VASP also relaxed the states that are stable or nearly so in a larger supercell, of 184 atoms whose images lie 13.0 Å apart, and corrected them likewise. That changed their energies by −0.10 eV at +1, −0.09 eV at 0 and −0.04 eV at −1. DD-RSH-CAM wasn't run in that cell, and its energies at those charges are given the same changes.", "As the Fermi level rises through the gap, the defect's charge goes from +1 to −1. (+1/−1) lies 1.12 eV above the valence-band top and 2.24 eV below the conduction-band bottom. It takes more than one electron at once (negative U), and there the charge 0 lies 0.97 eV higher by a hydrogen-like estimate.", "Counting from the valence-band top, the study from r²SCAN's energies, in HSE06's gap of 3.1 eV, has (+1/−1) at 1.00 eV. That puts (+1/−1) 2.15 eV below HSE06's conduction-band bottom.", "At a charge of −1, it has 3 Si at 1.87 Å and 3 C at 2.25 Å. At a charge of +1, it has 1 C at 1.46 Å and 1 Si at 1.69 Å.", "The defect's own relaxation in DD-RSH-CAM gained 0.01 eV at +1, 0.02 eV at 0 and 0.01 eV at −1.", "The functionals r²SCAN, HSE06 and DD-RSH-CAM agree that this defect can turn positive (a donor level) or negative (an acceptor level), and that it is stable at a charge of +1 and −1. A level counts here however deep it is, and needn't dope the crystal. The one level that can be compared is (+1/−1): r²SCAN, HSE06 and DD-RSH-CAM put it 32%, 31% and 33% of the way up their gaps, and differ by 2% of the gap. These results aren't independent: each hybrid starts from r²SCAN's structures and spins and tries no other charge, and r²SCAN takes HSE06's band edges.", "Across a series of dopants between the atoms in this crystal, r²SCAN, HSE06 and DD-RSH-CAM mostly agree on the trend of the levels that all three give as values. Among 19 dopants, 210 pairs of those levels have the same charges and lie at least 5% of the gap apart in some functional, and all three put 181 of these pairs in the same order. That leaves out any level that one of them doesn't settle, on which they may agree less. On whether a dopant can turn positive, negative, both or neither anywhere in the gap, they agree for 19 of the 19 whose stable charges all three give."]}, "run_times": {"this_property": ["Our DFT code, r²SCAN DFPT permittivity and Born charges with their ground state (8 atoms, 192 k-points, further k-points of its own for the field's response): 10 s on 4 vCPUs (AMD EPYC).", "Our DFT code, RPA@r²SCAN dielectric matrix at one q-point with its ground state (8 atoms, 9 k-points, 742 empty bands, 150 eV screening cutoff): 9 s on 4 vCPUs (AMD EPYC).", "Our DFT code, DD-RSH-CAM single point (8 atoms, 192 k-points): 10 s on 16 vCPUs (AMD EPYC).", "Our DFT code, DD-RSH-CAM's screened stand-in single point with band energies (8 atoms, 192 k-points, bands at 2 k-points): 21 s on 16 vCPUs (AMD EPYC).", "Our DFT code, r²SCAN single point (8 atoms, 192 k-points): 10 s on 4 vCPUs (Intel Xeon).", "Our DFT code, HSE06 single point with band energies (8 atoms, 192 k-points, bands at 2 k-points): 10 s on 16 vCPUs (Intel Xeon).", "Our DFT code, r²SCAN single point with band energies (8 atoms, 300 k-points, bands at 4 k-points): 7 s on 4 vCPUs (Intel Xeon).", "Our DFT code, r²SCAN DFPT Γ-point phonons, permittivity and Born charges with their ground state (8 atoms, 192 k-points, further k-points of its own for the field's response): 13 s on 16 vCPUs (Intel Xeon).", "pydefect, finite-size charge corrections, 23 runs: 2 to 4 s each on 4 vCPUs (AMD EPYC), summing to 54 s.", "Its runs, timed or not, include those on the perfect crystal, and the semilocal search for the defect's structures."]}}